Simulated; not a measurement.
{"formula": "Pt2RhSb", "space_group": "Cmmm", "property": "relaxed structure and formation energy", "method": {"name": "r²SCAN", "program": "our DFT code", "known_error": "On compounds other than oxides and halides in our tests, it missed measured formation enthalpies by 0.06 eV per atom and volumes by 1.6% on average. Its competing phases and elements may have used any of our builds. Put on one zero, their energies agreed within 0.13 meV per atom in nine of ten, but about one magnetic run in fifty ended in another state."}, "notes": ["DFT took every step of the relaxation. No distortion of lower symmetry was looked for, except any that an order of spins or orbitals brings, so the crystal may be unstable against one.", "The values with spin–orbit coupling rest on a further run, with no atom moved. All the others leave it out. In our tests on six compounds, our DFT code and VASP differed by 0.01 eV per atom on average in the coupling's effect on the formation energy.", "The hull is built from a list of measured and predicted phases of these elements, in the same method. Most of those were relaxed by a learned potential and then loosely by DFT, which in a few left the potential's cell as it was.", "In our tests the cohesive energies of 22 transition metals missed by 0.4 eV per atom on average, and a compound carries its elements' errors in proportion.", "The states at the Fermi level are averaged over about 0.1 eV.", "The formation energy is relative to fcc Pt, fcc Rh and rhombohedral Sb.", "Our list of phases has no other structure of this formula, so none was compared."], "caution": "Some of these results are doubtful; see the notes after them.", "values": {"formation_energy_eV_per_atom": -0.196, "energy_above_hull_meV_per_atom": 83, "cohesive_energy_eV_per_atom": 5.03, "band_gap_eV": 0.0, "states_at_fermi_level_per_eV_per_atom": 0.32, "unenhanced_sommerfeld_coefficient_mJ_per_K2_per_mol_of_atoms": 0.76, "density_g_per_cm3": 15.59, "volume_Å3_per_atom": 16.37, "magnetic_order": "none", "formation_energy_with_spin_orbit_eV_per_atom": -0.168, "band_gap_with_spin_orbit_eV": 0.0, "states_at_fermi_level_with_spin_orbit_per_eV_per_atom": 0.34, "dimensions_of_bonding": 3, "is_polar": false, "nearest_neighbours_Å": {"Pt–Pt": 2.7, "Rh–Sb": 2.7}, "neighbours": {"Pt": "4 Pt (2 at 2.70 and 2 at 3.25 Å), 4 Sb at 2.82 Å and 4 Rh at 2.82 Å", "Rh": "4 Sb (2 at 2.70 and 2 at 3.25 Å) and 8 Pt at 2.82 Å", "Sb": "4 Rh (2 at 2.70 and 2 at 3.25 Å) and 8 Pt at 2.82 Å"}, "shortest_distances_of_other_pairs_Å": {"Rh–Rh": 3.73, "Sb–Sb": 3.73}, "lowest_mixture_of_other_formulas": [{"formula": "Pt5Sb2", "space_group": "Cmcm", "share_of_atoms": 0.438, "formation_energy_eV_per_atom": -0.302, "structure_is_by_analogy": true}, {"formula": "Rh3Sb2", "space_group": "Cmcm", "share_of_atoms": 0.312, "formation_energy_eV_per_atom": -0.449, "structure_is_from": "our own calculations"}, {"formula": "RhPt3", "space_group": "I4/mmm", "share_of_atoms": 0.25, "formation_energy_eV_per_atom": -0.025, "structure_is_from": "the Materials Project"}], "energy_above_that_mixture_meV_per_atom": 83, "lower_form_from_a_second_start": {"space_group": "P4/mmm", "cell": {"a": 3.949, "c": 4.118}, "sites": [["Pt", "2e", 0, 0.5, 0.5], ["Rh", "1a", 0, 0, 0], ["Sb", "1c", 0.5, 0.5, 0]]}}, "structure": {"cell": {"a": 5.401, "b": 6.504, "c": 3.729}, "sites": [["Pt", "4e", 0.25, 0.25, 0], ["Rh", "2c", 0.5, 0, 0.5], ["Sb", "2d", 0, 0, 0.5]], "relaxed_in": "r²SCAN", "before_relaxation": {"source": "a calculated one from the Alexandria database", "space_group": "Cmmm", "cell": {"a": 5.498, "b": 6.288, "c": 3.859}, "sites": [["Pt", "4e", 0.25, 0.25, 0], ["Rh", "2c", 0.5, 0, 0.5], ["Sb", "2d", 0, 0, 0.5]]}}, "notes_on_the_results": {"notes": ["Started from a learned potential's guess instead, DFT relaxes the crystal into another form, with space group P4/mmm and 16.06 Å³ per atom, which is 19 meV per atom lower, and which the energy above the hull doesn't count.", "Neighbours in that form: Pt has 4 Pt at 2.79 Å, 4 Rh at 2.85 Å and 4 Sb at 2.85 Å [cuboctahedron]. Rh has 4 Sb at 2.79 Å and 8 Pt at 2.85 Å [cuboctahedron]. Sb has 4 Rh at 2.79 Å and 8 Pt at 2.85 Å [cuboctahedron]. The shortest Rh–Rh distance is 3.95 Å and Sb–Sb 3.95 Å.", "The other values and the later notes are of the crystal, and not of that form.", "No lower state came from starting with parallel or opposed spins."]}, "run_times": {"relaxation_and_ground_state": ["The learned potential PET-MAD, first guess at the structure, which DFT may not use (4 atoms): 13 s on 4 vCPUs (AMD EPYC).", "Our DFT code, r²SCAN single point, 22 runs: from 3 s (4 atoms, 588 k-points, light settings) to 18 s (8 atoms, 240 k-points, spin-polarised, light settings) on 4 vCPUs, summing to 2.7 min.", "Our DFT code, r²SCAN single point (8 atoms, 288 k-points, spin-polarised, light settings): 14 s on 16 vCPUs (Intel Xeon).", "Our DFT code, r²SCAN relaxation, 4 runs (4 atoms): from 6 s (240 k-points, 5 steps) to 16 s (588 k-points, 8 steps) on 4 vCPUs (AMD EPYC), summing to 45 s.", "Our DFT code, r²SCAN relaxation, 2 runs (4 atoms, 3,168 k-points): 9 s (5 steps) and 17 s (7 steps) on 16 vCPUs (AMD EPYC).", "Our DFT code, r²SCAN single point with band energies (4 atoms, 672 k-points, bands at 512 k-points): 14 s on 4 vCPUs (AMD EPYC).", "Our DFT code, r²SCAN single point with density of states (4 atoms, 2,304 k-points): 12 s on 4 vCPUs (AMD EPYC).", "Our DFT code, r²SCAN+SOC single point with density of states (4 atoms, 2,304 k-points): 26 s on 16 vCPUs (AMD EPYC).", "Together these used 34 vCPU-minutes."]}}